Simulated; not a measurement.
{"formula": "CsSnBr3", "space_group": "Pm-3m", "property": "refractive index and optical absorption", "method": {"name": "r²SCAN with spin–orbit coupling, by independent particles, with the shift that would give HSE06's gap without the coupling, and without excitons, local fields or phonons", "program": "dft"}, "notes": ["Optical spectrum by independent particles, in the DFT code with r²SCAN and spin–orbit coupling, on the structure that r²SCAN+rVV10 relaxed, without excitons, local fields or phonons. Each transition is smeared by 0.1 eV, which limits how well an onset is placed.", "The remaining notes are on the crystal's structure and ground state.", "A real form can lie above another if it is made at high pressure or temperature. DFT can also misrank two forms, as r²SCAN puts rutile above anatase, and hcp Co above bcc.", "The ground state's two gaps alone don't show whether spin–orbit coupling has inverted the bands.", "With spin–orbit coupling a gap in r²SCAN+rVV10 is usually too narrow, unless the bands are inverted, so it needn't be nearer the real one than the gap without."], "caution": "Some of these results are doubtful; see the notes after them.", "values": {"refractive_index_at_589_nm": null, "onset_of_direct_absorption_at_1_per_μm_eV": null}, "structure": {"cell": {"a": 5.773}, "sites": [["Cs", "1a", 0, 0, 0], ["Sn", "1b", 0.5, 0.5, 0.5], ["Br", "3c", 0, 0.5, 0.5]], "relaxed_in": "r²SCAN+rVV10", "starting_structure": "a calculated one from the Materials Project"}, "ground_state": {"method": "r²SCAN+rVV10", "program": "dft", "energy_above_hull_meV_per_atom": 6, "magnetic_order": "none"}, "notes_on_the_results": {"notes": ["Since the unshifted direct gap with the coupling is so narrow, none of the figures in these notes is given as a value.", "Every transition is moved up by 0.21 eV, which without the coupling would make the least direct gap 0.68 eV, as in HSE06. The coupling narrows r²SCAN's least direct gap by 0.36 eV, to 0.12 eV, which the shift makes 0.32 eV. It narrows r²SCAN's band gap by 0.36 eV, and the same change turns the 0.68 eV in HSE06 into 0.32 eV.", "Averaged over polarisations, absorption reaches 1 per μm (10⁴ cm⁻¹) at 0.32 eV, which is at the band gap of 0.32 eV, and 10 per μm at 1.79 eV. At 589 nm (2.10 eV) it is 16 per μm.", "Up to 7 eV, the mean ε₂ has peaks of 4.9 at 2.6 eV and 2.9 at 5.2 eV.", "With the ions held, the mean permittivity is 7.60 in the static limit, for a long-wave index of 2.76. At 589 nm the refractive index is 2.70. That photon's energy lies above the direct gap, so the index there is the real part of a complex one, and can change fast with the wavelength. The index doesn't rise from 656 nm to 486, where it is 2.70 and 2.39, so it has no Abbe number.", "Sunlight (AM1.5G) offers 68.6 mA/cm² above the band gap of 0.32 eV, of which a film 500 nm thick on a mirror, with no reflection at its front, absorbs 63.2. With only the radiative loss of a perfect absorber with that gap, the film's efficiency would be 5.6%.", "Without the coupling, by the same functional and shift, absorption would reach 1 per μm at 0.77 eV, which is 0.09 eV above its band gap of 0.68 eV; at 589 nm the absorption would be 14 per μm and the index 2.66; the film's efficiency would be 21.4%.", "The shift exceeds the unshifted direct gap with the coupling, so the strength of the absorption near the edge is uncertain. With the coupling the unshifted direct gap is under 0.15 eV. In this sum one k-point at so narrow a gap stands for its whole cell of the mesh, or is missed, so the absorption near the edge and the permittivity can be out several times over.", "The remaining notes are on the crystal's structure and ground state.", "Another structure of this formula, one from the Materials Project in space group Pnma, lies 6 meV per atom below the crystal.", "In r²SCAN+rVV10, a gap as narrow as this crystal's is often half the real one, or less."], "on_the_method": {"known_error": "Our tests don't cover a spectrum that fails its checks."}}, "run_times": {"this_property": ["r²SCAN single point, 2 runs (5 atoms): 4 s (256 k-points) and 6 s (54 k-points) on 4 vCPUs (Intel Xeon).", "r²SCAN single point with band energies, 2 runs (5 atoms, 128 k-points): 5 s (bands at 48 k-points) and 11 s (bands at 2 k-points) on 4 vCPUs (Intel Xeon).", "HSE06 single point with band energies (5 atoms, 5×5×5 k-mesh, bands at 1 k-point): 8 s on 16 vCPUs (Intel Xeon).", "r²SCAN+SOC single point with band energies (5 atoms, 5×5×5 k-mesh, with a search for the band edges over many further k-points): 5 s on 16 vCPUs (Intel Xeon).", "r²SCAN+SOC single point with independent-particle optics (5 atoms, 128 k-points, 16,000-point k-mesh for the optics, 66 empty bands): 7.2 min on 16 vCPUs (Intel Xeon).", "r²SCAN single point with independent-particle optics (5 atoms, 128 k-points, 16,000-point k-mesh for the optics, 33 empty bands): 1.7 min on 16 vCPUs (Intel Xeon).", "r²SCAN single point with independent-particle optics (5 atoms, 256 k-points, 33 empty bands): 34 s on 4 vCPUs (Intel Xeon).", "Together these used 2.5 vCPU-hours."]}}